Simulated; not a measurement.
{"formula": "Y2MnAuC", "space_group": "P4/mmm", "property": "electric field gradients and quadrupole couplings", "method": {"name": "r²SCAN", "program": "dft", "known_error": "These runs use the DFT code's usual PAW data, as the ground state did."}, "notes": ["The gradients are for atoms at rest. Vzz is the tensor's principal value of largest size. A coupling is the size of eQVzz/h, for the isotope's tabulated quadrupole moment Q (Stone, IAEA, INDC(NDS)-0833, 2021).", "Spin–orbit coupling is left out, which can move the gradients at and beside Au. In our tests it moved some heavy elements' by next to nothing, and Bi's in Bi₂Se₃ by over half.", "The gradients are those of the magnetic state, whose order, uneven filling of the orbitals or slight distortion can give a site a gradient or an asymmetry that the structure's symmetry forbids. Where it makes a site's atoms differ, the largest is given. An NQR line leaves out the hyperfine field of that order, which would split it.", "The remaining notes are on the crystal's structure and ground state.", "r²SCAN can give a metal moments that are too large, or that the real one lacks, and can choose the wrong order."], "caution": "Some of these results are doubtful; see the notes after them.", "values": {"sites": {"Y": {"Vzz_1e21_V_per_m2": -17.1, "asymmetry": 0.14}, "Mn": {"Vzz_1e21_V_per_m2": -19.5, "asymmetry": 0.0, "isotope": "55Mn", "quadrupole_coupling_size_MHz": 156, "highest_NQR_line_MHz": 46.8}, "Au": {"Vzz_1e21_V_per_m2": 8.99, "asymmetry": 0.0, "Vzz_axis": "along c", "isotope": "197Au", "quadrupole_coupling_size_MHz": 119, "highest_NQR_line_MHz": 59.4}, "C": {"Vzz_1e21_V_per_m2": -1.0, "asymmetry": 0.0}}}, "structure": {"cell": {"a": 4.942, "c": 3.911}, "sites": [["Y", "2e", 0, 0.5, 0.5], ["Mn", "1a", 0, 0, 0], ["Au", "1c", 0.5, 0.5, 0], ["C", "1b", 0, 0, 0.5]], "relaxed_in": "r²SCAN", "starting_structure": "a calculated one from the Alexandria database"}, "ground_state": {"method": "r²SCAN", "program": "dft", "energy_above_hull_meV_per_atom": 0, "magnetic_order": "antiferromagnetic"}, "notes_on_the_results": {"notes": ["By Löwdin's projections in the DFT code, Au's d orbitals hold 9.61 electrons, and dxy + dx²−y² − (dxz + dyz)/2 − dz² is +0.01, with z along the axis of Vzz. These counts move charge from anions to cations, so they compare only between sites with like neighbours, and to about 0.03 electron. A positive imbalance makes Vzz more positive, but uneven p orbitals, which aren't counted, often outweigh it.", "The gradient at Au is less sure than the known error says. Those of linear gold(I) were 11 to 38% too small, and those of square-planar gold(III) up to 1.9 mm/s off, most of all where the measured one is near zero.", "At Y, Mn and C, a coarser mesh of k-points may change the gradient by up to a quarter, or by 0.04 × 10²¹ V/m² where it is small."]}, "run_times": {"this_property": ["r²SCAN single point with electric field gradients (10 atoms, 2,016 k-points, spin-polarised): 90 s on 16 vCPUs (Intel Xeon).", "r²SCAN single point with electric field gradients on a coarser k-mesh as a check (10 atoms, 968 k-points, spin-polarised): 2.3 min on 4 vCPUs (Intel Xeon).", "r²SCAN single point (10 atoms, 490 k-points, spin-polarised): 18 s on 16 vCPUs (AMD EPYC).", "Together these used 38 vCPU-minutes."]}}